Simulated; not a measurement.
{"formula": "Ti3PtC", "space_group": "Imma", "property": "optical response and colour of a metal", "method": {"name": "r²SCAN", "program": "dft", "known_error": "In our tests on 21 metals, its reflectance near 633 nm missed the measured one by 4 percentage points in the median, but by 19 to 28 in copper, TiN and AuAl₂, and in an earlier test by 38 in VN."}, "notes": ["The spectrum is that of independent particles, without local fields or spin–orbit coupling. The free electrons' damping isn't calculated, but taken as 0.1 eV. The transitions between bands are smeared by 0.1 eV, and their lifetimes, which would smooth peaks and dips, are left out.", "A reflectance is a flat surface's at normal incidence, and the colour is that of its mirror reflection in daylight. They and ε are means over polarisations. The film is free-standing and has that mean ε, and the sunlight is AM1.5G. The sphere is far smaller than the wavelength, and a value for a range is a mean over photon energy. The dip is the lowest clear local minimum from 390 to 750 nm, and its place is only rough.", "The lowest plasmon is taken as the first energy at which ε₁ rises through zero with an ε₂ under 2, or under 5 if that zero is sharp. The strongest peak of energy loss can lie far higher. Over 8 eV ε₁ often grazes zero, so the plasmon can be many eV wide, and another zero could have counted. Its energy hasn't been tested against measurement."], "structure": {"cell": {"a": 5.877, "b": 8.231, "c": 5.862}, "sites": [["Ti", "4e", 0, 0.25, 0.0803], ["Ti", "8g", 0.25, 0.544, 0.25], ["Pt", "4e", 0, 0.25, 0.5086], ["C", "4a", 0, 0, 0]], "relaxed_in": "r²SCAN", "starting_structure": "a calculated one from the Open Quantum Materials Database"}, "values": {"unscreened_plasma_energy_of_free_electrons_eV": 2.69, "least_unscreened_plasma_energy_over_polarisations_eV": 2.41, "polarisation_of_plasmon_and_onset": "along b", "lowest_plasmon_eV": 11.28, "interband_onset_eV": null, "reflectance_percent": {"450 nm": 46, "550 nm": 46, "633 nm": 47, "650 nm": 46}, "permittivity_at_633_nm": {"ε1": 7.2, "ε2": 17}, "dip_in_reflectance": {"wavelength_nm": 520, "reflectance_percent": 43}, "interband_ε2": {"0.5 eV": 38, "0.75 eV": 34, "1 eV": 32, "1.25 eV": 31, "1.5 eV": 23, "2 eV": 17, "3 eV": 17, "5 eV": 12}, "colour_CIELAB": {"L*": 74, "a*": 3, "b*": 0, "C*": 3}, "sunlight_absorbed_by_an_opaque_piece_percent": 48, "daylight_through_a_10_nm_film_percent": 27, "width_of_hyperbolic_range_eV": 0.0, "absorption_of_a_small_sphere_in_water_um2_per_um3": {"400 to 700 nm": 12, "700 to 1350 nm": 5.0}, "mean_interband_ε2_from_800_to_2500_nm": 32}, "ground_state": {"method": "r²SCAN", "program": "dft", "energy_above_hull_meV_per_atom": 0, "magnetic_order": "none"}, "notes_on_the_results": {"notes": ["The free electrons' plasma energy is 2.69 eV (2.4 along a, 2.8 along b and 2.8 along c). The plasmon is given for light polarised along b, where the crystal conducts best. That polarisation's ε₁ first rises through zero at 0.56 eV, but with an ε₂ of 23 that is too damped to count as a plasmon. The lowest zero that is sharp, or has little loss, is the plasmon at 11.28 eV.", "For light polarised along b, the ε₂ of the transitions between bands is already over 1 at 0.3 eV, the lowest energy that is looked at, so no onset is given. A clear window, in which it stays under 1 just above the plasmon, is looked for only where the plasmon lies under 5 eV.", "At 633 nm, depending on the polarisation, it reflects 46% along a, 45% along b and 48% along c, a contrast of 3 points.", "The absorption of a small sphere of it in water has no strong, clear peak between 0.5 and 5 eV, but rises to 39 μm² per μm³ by 5 eV. The sphere's plasmon needs ε₁ near −3.5 and a small ε₂.", "From 5.09 eV to 5.64 eV, ε₁ is negative for one polarisation and positive for another, and that is the widest of several such stretches. But to count as hyperbolic it has to be larger in size than ε₂ in both, and no such range is 0.05 eV wide. Within that stretch it comes nearest at 5.28 eV, where ε is 0.82 + 11i along a, 1.7 + 13i along b and −1.9 + 14i along c."]}, "run_times": {"this_property": ["r²SCAN single point with independent-particle optics (10 atoms, 432 k-points, 144 bands, k·p interpolation between the k-points): 2.6 min on 4 vCPUs (Intel Xeon)."]}}